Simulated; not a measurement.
{"material": "amorphous Ge₀.₉Si₀.₁O₂ on Ge", "family": "amorphous insulators on silicon, germanium and other cubic channels", "design": {"channel": "Ge", "host": "Ge", "guest": "Si", "share": 0.1, "nitrogen": 0}, "what": "one periodic stack of amorphous Ge₀.₉Si₀.₁O₂ and Ge(001), with two interfaces", "formula": "Ge130O110Si5", "method": "A stack is periodic, with two abrupt interfaces on Ge(001), and has no native oxide, interlayer, hydrogen or fixed charge. The insulator has just enough extra anions to take the electrons of the faces' cut bonds. The insulator was melted and quenched between the faces by the learned potential PET-MAD, with every mass set to 25 u, under restraints that keep the channel whole, its back bonds free of anions, the anions apart and the film unpolarised. Then r²SCAN relaxed it for up to about eight steps at one k-point, with the channel's inner planes held, and lined up the two sides by the potentials at their atoms. The insulator's edges are medians over 6 cells of the glass alone, which PET-MAD quenched and r²SCAN relaxed. They are from PBE0 with 1/ε∞ of exact exchange, in one snapshot of PET-MAD's zero-point and 300 K vibrations. The channel's edges are HSE06's at r²SCAN's lattice, with the valence edge raised as spin–orbit coupling raises r²SCAN's. The code is our DFT code, but for the channel's lattice and spin–orbit shift and the glass's ε∞, which are VASP's.", "check_against_measurements": {"summary": "This method failed its check, against internal photoemission from one group on 12 channels and photoemission from seven groups on silicon. Between channels, a change in the insulator's conduction edge over the channel's valence edge was 0.68 eV off (root mean square), where 0.5 was allowed and predicting no change gives 0.70. A change of insulator was 0.69 eV off for electrons, against 0.64, and 0.87 for holes, against 0.92. Without silica, both were about twice as far off as predicting no change. Against internal photoemission, the conduction edges of insulators other than silica lay 0.5 eV too low on silicon, on average, and 0.5 eV too high on germanium. Barriers for holes were 0.7 eV too high on average, and Al₂O₃'s and HfO₂'s on silicon 0.9 to 2.3 eV too high. Nine of the alloy channels weren't compared, SiGe among them. The channel's gap, which the barrier for electrons subtracts, is unchecked, as are the density, the permittivity and the bonds.", "properties": {}}, "caveats": ["The potential feels no long-range field, and it sets where the ions near the interface end up, and so the interface's dipole. Melting eight pairs again in r²SCAN moved their mean barriers by up to 0.7 eV, and the standard errors leave that out.", "A stack has a gap if r²SCAN gives it over 0.3 eV at its one k-point. The others are averaged in, and the mean is unsound if they are the majority.", "By our own rule, a cell is partly crystallised if its cations' strongest Bragg peak is over half a perfect crystal's. Glassy ones have 0.15 to 0.4 of it, and some lie between.", "The hybrid's gaps of these glasses can miss those of real films by about 2 eV either way. Silica's is 9.9 eV against a measured 8.9 (Afanas'ev and Stesmans, 2000)."], "this_stack": {"electron_barrier_ev": 1.22, "hole_barrier_ev": 5.424, "r2scan_gap_at_one_k_point_ev": 0.766}, "mean_of_all_stacks": {"electron_barrier_ev": 1.56, "hole_barrier_ev": 5.084, "percent_with_a_gap": 50.0}, "partly_crystallised": false, "strongest_bragg_peak_of_the_cations": 0.212, "mean_atom_of_the_channel_faces": {"bonds_to_insulator_anions": 2.25, "bonds_to_insulator_cations": 0.0, "bonds_along_the_face": 0.0, "share_with_under_four_bonds": 0.0}, "largest_force_left_ev_angstrom": 0.531, "quench_ps": 14.1, "structure_from_learned_potential": {"lattice_angstrom": [[11.361, 0.0, 0.0], [0.0, 11.361, 0.0], [0.0, 0.0, 34.499]], "sites_fractional": [["Ge", 0.0358, 0.0298, 0.4157], ["Ge", 0.2445, 0.2411, 0.415], ["Ge", 0.9589, 0.4854, 0.4175], ["Ge", 0.2414, 0.7415, 0.4234], ["Ge", 0.4992, 0.9835, 0.4195], ["Ge", 0.7588, 0.2834, 0.3971], ["Ge", 0.4752, 0.5801, 0.4249], ["Ge", 0.7254, 0.731, 0.405], ["Ge", 0.1219, 0.384, 0.3766], ["Ge", 0.3826, 0.1227, 0.3746], ["Ge", 0.1344, 0.8779, 0.3735], ["Ge", 0.3647, 0.6395, 0.3675], ["Ge", 0.6047, 0.4051, 0.3689], ["Ge", 0.8867, 0.1274, 0.3709], ["Ge", 0.6247, 0.8857, 0.3699], ["Ge", 0.8706, 0.6194, 0.368], ["Ge", 0.0077, 0.2555, 0.3305], ["Ge", 0.255, 0.0017, 0.3312], ["Ge", 0.0032, 0.7531, 0.332], ["Ge", 0.2469, 0.4987, 0.331], ["Ge", 0.5036, 0.2511, 0.3311], ["Ge", 0.7568, 0.0043, 0.3302], ["Ge", 0.5022, 0.7563, 0.3291], ["Ge", 0.7482, 0.4988, 0.3267], ["Ge", 0.125, 0.125, 0.2881], ["Ge", 0.375, 0.375, 0.2881], ["Ge", 0.125, 0.625, 0.2881], ["Ge", 0.375, 0.875, 0.2881], ["Ge", 0.625, 0.125, 0.2881], ["Ge", 0.875, 0.375, 0.2881], ["Ge", 0.625, 0.625, 0.2881], ["Ge", 0.875, 0.875, 0.2881], ["Ge", 0.0, 0.0, 0.247], ["Ge", 0.25, 0.25, 0.247], ["Ge", 0.0, 0.5, 0.247], ["Ge", 0.25, 0.75, 0.247], ["Ge", 0.5, 0.0, 0.247], ["Ge", 0.75, 0.25, 0.247], ["Ge", 0.5, 0.5, 0.247], ["Ge", 0.75, 0.75, 0.247], ["Ge", 0.125, 0.375, 0.2058], ["Ge", 0.375, 0.125, 0.2058], ["Ge", 0.125, 0.875, 0.2058], ["Ge", 0.375, 0.625, 0.2058], ["Ge", 0.625, 0.375, 0.2058], ["Ge", 0.875, 0.125, 0.2058], ["Ge", 0.625, 0.875, 0.2058], ["Ge", 0.875, 0.625, 0.2058], ["Ge", 0.0, 0.25, 0.1647], ["Ge", 0.25, 0.0, 0.1647], ["Ge", 0.0, 0.75, 0.1647], ["Ge", 0.25, 0.5, 0.1647], ["Ge", 0.5, 0.25, 0.1647], ["Ge", 0.75, 0.0, 0.1647], ["Ge", 0.5, 0.75, 0.1647], ["Ge", 0.75, 0.5, 0.1647], ["Ge", 0.125, 0.125, 0.1235], ["Ge", 0.375, 0.375, 0.1235], ["Ge", 0.125, 0.625, 0.1235], ["Ge", 0.375, 0.875, 0.1235], ["Ge", 0.625, 0.125, 0.1235], ["Ge", 0.875, 0.375, 0.1235], ["Ge", 0.625, 0.625, 0.1235], ["Ge", 0.875, 0.875, 0.1235], ["Ge", 0.0008, 0.0036, 0.0819], ["Ge", 0.2588, 0.2455, 0.0828], ["Ge", 0.9946, 0.5007, 0.0853], ["Ge", 0.2531, 0.7539, 0.0815], ["Ge", 0.5072, 0.9959, 0.0802], ["Ge", 0.754, 0.2496, 0.0788], ["Ge", 0.4996, 0.4985, 0.0821], ["Ge", 0.7638, 0.7408, 0.0798], ["Ge", 0.1224, 0.3731, 0.0495], ["Ge", 0.3913, 0.1312, 0.04], ["Ge", 0.1474, 0.9021, 0.0417], ["Ge", 0.3705, 0.6191, 0.0412], ["Ge", 0.6361, 0.3916, 0.0386], ["Ge", 0.8833, 0.1233, 0.0367], ["Ge", 0.6434, 0.8747, 0.039], ["Ge", 0.878, 0.5952, 0.0343], ["Ge", 0.0217, 0.2561, 0.001], ["Ge", 0.2356, 0.0531, 0.9975], ["Ge", 0.0546, 0.7856, 0.9928], ["Ge", 0.1948, 0.5269, 0.0082], ["Ge", 0.508, 0.266, 0.9999], ["Ge", 0.8135, 0.9542, 0.9955], ["Ge", 0.5198, 0.73, 0.006], ["Ge", 0.6865, 0.508, 0.9777], ["O", 0.1164, 0.6517, 0.4326], ["O", 0.3595, 0.4735, 0.908], ["O", 0.2969, 0.0451, 0.8572], ["Ge", 0.8841, 0.3213, 0.8628], ["O", 0.6825, 0.83, 0.6956], ["O", 0.7703, 0.3817, 0.8346], ["O", 0.1844, 0.5942, 0.805], ["O", 0.1254, 0.7034, 0.68], ["Ge", 0.5638, 0.5585, 0.6109], ["O", 0.1122, 0.9645, 0.7126], ["O", 0.4412, 0.8533, 0.4392], ["O", 0.0106, 0.584, 0.936], ["O", 0.3341, 0.4519, 0.5137], ["O", 0.8914, 0.7234, 0.7048], ["Si", 0.4251, 0.8467, 0.748], ["O", 0.4838, 0.4507, 0.4521], ["Ge", 0.8842, 0.9779, 0.8209], ["Ge", 0.857, 0.4625, 0.7362], ["O", 0.2054, 0.0811, 0.7827], ["Ge", 0.4075, 0.9068, 0.9454], ["O", 0.2238, 0.8319, 0.821], ["O", 0.454, 0.8744, 0.898], ["Ge", 0.4179, 0.0613, 0.6367], ["Ge", 0.9104, 0.0831, 0.6472], ["Ge", 0.014, 0.0023, 0.7491], ["O", 0.1884, 0.6731, 0.8775], ["O", 0.0653, 0.6342, 0.0112], ["O", 0.7816, 0.8984, 0.5145], ["Ge", 0.8765, 0.8828, 0.473], ["O", 0.3095, 0.2943, 0.458], ["O", 0.419, 0.9235, 0.5177], ["O", 0.3757, 0.8174, 0.5993], ["O", 0.815, 0.1033, 0.8006], ["O", 0.0105, 0.1576, 0.752], ["Ge", 0.8215, 0.7618, 0.8641], ["Ge", 0.3326, 0.1855, 0.8752], ["O", 0.9012, 0.8214, 0.9935], ["Ge", 0.2928, 0.369, 0.938], ["O", 0.2842, 0.0058, 0.655], ["O", 0.5639, 0.0387, 0.4618], ["Ge", 0.2453, 0.4884, 0.7734], ["O", 0.1914, 0.4605, 0.9614], ["Ge", 0.5103, 0.4955, 0.9062], ["O", 0.4286, 0.4007, 0.7053], ["O", 0.4556, 0.1784, 0.9051], ["O", 0.3626, 0.657, 0.4527], ["O", 0.7153, 0.4255, 0.5063], ["O", 0.6226, 0.6282, 0.4242], ["O", 0.1156, 0.7907, 0.9459], ["O", 0.701, 0.6046, 0.6296], ["O", 0.6643, 0.0585, 0.8963], ["Ge", 0.283, 0.5845, 0.5327], ["O", 0.7189, 0.171, 0.5021], ["O", 0.9699, 0.3563, 0.9652], ["O", 0.2846, 0.579, 0.5841], ["Si", 0.9365, 0.4617, 0.935], ["O", 0.552, 0.4078, 0.8666], ["O", 0.9982, 0.5115, 0.7228], ["O", 0.5225, 0.9971, 0.9622], ["O", 0.9458, 0.5658, 0.6443], ["O", 0.4083, 0.2115, 0.6503], ["O", 0.6019, 0.2816, 0.7096], ["O", 0.4913, 0.7277, 0.7629], ["O", 0.5462, 0.641, 0.9007], ["O", 0.3758, 0.3135, 0.9767], ["Ge", 0.5018, 0.3217, 0.6668], ["O", 0.0607, 0.1079, 0.6456], ["O", 0.3957, 0.4535, 0.7852], ["O", 0.2311, 0.8289, 0.4669], ["Ge", 0.382, 0.6681, 0.6114], ["Ge", 0.2392, 0.2102, 0.7553], ["O", 0.5833, 0.7928, 0.836], ["O", 0.7694, 0.4647, 0.6945], ["O", 0.378, 0.7041, 0.5255], ["Ge", 0.5117, 0.6831, 0.8102], ["O", 0.6162, 0.2091, 0.9666], ["Ge", 0.7448, 0.5242, 0.8177], ["Ge", 0.5741, 0.7841, 0.8865], ["O", 0.978, 0.2676, 0.8264], ["O", 0.403, 0.938, 0.7834], ["O", 0.3632, 0.2763, 0.8356], ["Si", 0.4041, 0.3734, 0.4822], ["Ge", 0.4767, 0.3763, 0.8239], ["Ge", 0.8048, 0.5039, 0.6459], ["O", 0.6511, 0.0531, 0.7223], ["O", 0.96, 0.5297, 0.4662], ["O", 0.8502, 0.168, 0.6864], ["O", 0.1806, 0.3472, 0.7717], ["O", 0.8374, 0.2257, 0.8992], ["O", 0.7911, 0.6144, 0.8552], ["Ge", 0.1686, 0.0707, 0.6797], ["Ge", 0.9967, 0.6263, 0.6876], ["Si", 0.2415, 0.6942, 0.8344], ["O", 0.4415, 0.0419, 0.5872], ["Ge", 0.7415, 0.2496, 0.6072], ["O", 0.6452, 0.2615, 0.5694], ["O", 0.6376, 0.6555, 0.9821], ["Ge", 0.4602, 0.9008, 0.566], ["Si", 0.6935, 0.1011, 0.4619], ["Ge", 0.069, 0.6978, 0.9082], ["Ge", 0.6985, 0.1663, 0.6934], ["Ge", 0.3748, 0.8077, 0.4861], ["O", 0.6714, 0.203, 0.4294], ["Ge", 0.5669, 0.1116, 0.931], ["O", 0.8352, 0.3199, 0.7546], ["O", 0.3936, 0.2061, 0.7555], ["O", 0.1397, 0.6035, 0.5171], ["O", 0.9656, 0.7696, 0.8799], ["O", 0.5716, 0.4441, 0.949], ["Ge", 0.9076, 0.2186, 0.7838], ["O", 0.9699, 0.7708, 0.4976], ["Ge", 0.6777, 0.5595, 0.5281], ["O", 0.8241, 0.7728, 0.4407], ["Ge", 0.2791, 0.9756, 0.8118], ["O", 0.8099, 0.844, 0.8211], ["Ge", 0.5669, 0.9296, 0.705], ["O", 0.958, 0.4245, 0.89], ["O", 0.8461, 0.1359, 0.6046], ["O", 0.2794, 0.9891, 0.9519], ["O", 0.7211, 0.813, 0.8999], ["O", 0.1401, 0.1366, 0.4317], ["Ge", 0.2641, 0.6792, 0.6998], ["O", 0.5931, 0.5527, 0.8097], ["O", 0.8649, 0.3624, 0.4244], ["O", 0.8462, 0.0209, 0.95], ["O", 0.2042, 0.1968, 0.7062], ["O", 0.5581, 0.4175, 0.6337], ["O", 0.3062, 0.8045, 0.7263], ["O", 0.7798, 0.6558, 0.5515], ["O", 0.3609, 0.6561, 0.662], ["O", 0.497, 0.2887, 0.5047], ["O", 0.4091, 0.7782, 0.9723], ["O", 0.801, 0.4995, 0.9438], ["O", 0.5315, 0.9823, 0.6583], ["Ge", 0.7023, 0.7836, 0.534], ["O", 0.3811, 0.6589, 0.8357], ["O", 0.5759, 0.5095, 0.5625], ["O", 0.2514, 0.5533, 0.7282], ["Ge", 0.0474, 0.6529, 0.4799], ["O", 0.8124, 0.5562, 0.7738], ["O", 0.5756, 0.3254, 0.7879], ["Ge", 0.8161, 0.074, 0.9039], ["O", 0.1293, 0.1571, 0.9805], ["O", 0.2338, 0.2597, 0.9067], ["Ge", 0.643, 0.2928, 0.5199], ["O", 0.8179, 0.3788, 0.6168], ["O", 0.875, 0.9479, 0.7362], ["O", 0.6217, 0.6847, 0.5022], ["O", 0.6046, 0.8432, 0.5685], ["Ge", 0.8317, 0.8613, 0.6967], ["O", 0.0195, 0.9533, 0.7976], ["O", 0.7927, 0.0092, 0.4489], ["O", 0.8772, 0.934, 0.6539], ["O", 0.6461, 0.2028, 0.6458], ["O", 0.0066, 0.9605, 0.4594], ["Ge", 0.4859, 0.3256, 0.7461], ["O", 0.9074, 0.0061, 0.8705]]}, "structure_after_r2scan": {"lattice_angstrom": [[11.361, 0.0, 0.0], [0.0, 11.361, 0.0], [0.0, 0.0, 34.499]], "sites_fractional": [["Ge", 0.0158, 0.0348, 0.4147], ["Ge", 0.2269, 0.2428, 0.414], ["Ge", 0.949, 0.4925, 0.4171], ["Ge", 0.2058, 0.7746, 0.428], ["Ge", 0.4843, 0.983, 0.4188], ["Ge", 0.7395, 0.2947, 0.3999], ["Ge", 0.4463, 0.6002, 0.4264], ["Ge", 0.7078, 0.7349, 0.4067], ["Ge", 0.1115, 0.3889, 0.3775], ["Ge", 0.3698, 0.1251, 0.3758], ["Ge", 0.1229, 0.8847, 0.3716], ["Ge", 0.4231, 0.5737, 0.3593], ["Ge", 0.5889, 0.4122, 0.3633], ["Ge", 0.8678, 0.1374, 0.3704], ["Ge", 0.6159, 0.8879, 0.3706], ["Ge", 0.8557, 0.6247, 0.3701], ["Ge", 0.0025, 0.2562, 0.3307], ["Ge", 0.2534, 0.002, 0.3304], ["Ge", 0.9965, 0.7484, 0.3319], ["Ge", 0.2436, 0.493, 0.3306], ["Ge", 0.4966, 0.2463, 0.3299], ["Ge", 0.7513, 0.003, 0.3296], ["Ge", 0.5024, 0.7527, 0.3287], ["Ge", 0.7474, 0.4991, 0.3258], ["Ge", 0.125, 0.125, 0.2881], ["Ge", 0.375, 0.375, 0.2881], ["Ge", 0.125, 0.625, 0.2881], ["Ge", 0.375, 0.875, 0.2881], ["Ge", 0.625, 0.125, 0.2881], ["Ge", 0.875, 0.375, 0.2881], ["Ge", 0.625, 0.625, 0.2881], ["Ge", 0.875, 0.875, 0.2881], ["Ge", 0.0, 0.0, 0.247], ["Ge", 0.25, 0.25, 0.247], ["Ge", 0.0, 0.5, 0.247], ["Ge", 0.25, 0.75, 0.247], ["Ge", 0.5, 0.0, 0.247], ["Ge", 0.75, 0.25, 0.247], ["Ge", 0.5, 0.5, 0.247], ["Ge", 0.75, 0.75, 0.247], ["Ge", 0.125, 0.375, 0.2058], ["Ge", 0.375, 0.125, 0.2058], ["Ge", 0.125, 0.875, 0.2058], ["Ge", 0.375, 0.625, 0.2058], ["Ge", 0.625, 0.375, 0.2058], ["Ge", 0.875, 0.125, 0.2058], ["Ge", 0.625, 0.875, 0.2058], ["Ge", 0.875, 0.625, 0.2058], ["Ge", 0.0, 0.25, 0.1647], ["Ge", 0.25, 0.0, 0.1647], ["Ge", 0.0, 0.75, 0.1647], ["Ge", 0.25, 0.5, 0.1647], ["Ge", 0.5, 0.25, 0.1647], ["Ge", 0.75, 0.0, 0.1647], ["Ge", 0.5, 0.75, 0.1647], ["Ge", 0.75, 0.5, 0.1647], ["Ge", 0.125, 0.125, 0.1235], ["Ge", 0.375, 0.375, 0.1235], ["Ge", 0.125, 0.625, 0.1235], ["Ge", 0.375, 0.875, 0.1235], ["Ge", 0.625, 0.125, 0.1235], ["Ge", 0.875, 0.375, 0.1235], ["Ge", 0.625, 0.625, 0.1235], ["Ge", 0.875, 0.875, 0.1235], ["Ge", 0.9964, 0.0061, 0.083], ["Ge", 0.2572, 0.2459, 0.0833], ["Ge", 0.9927, 0.5009, 0.0856], ["Ge", 0.2512, 0.7544, 0.0821], ["Ge", 0.5054, 0.9965, 0.0804], ["Ge", 0.7475, 0.2512, 0.0794], ["Ge", 0.4943, 0.5009, 0.0826], ["Ge", 0.7639, 0.7402, 0.0798], ["Ge", 0.1181, 0.3702, 0.0494], ["Ge", 0.3835, 0.1281, 0.0397], ["Ge", 0.1373, 0.8987, 0.0432], ["Ge", 0.3629, 0.6183, 0.0409], ["Ge", 0.6195, 0.3857, 0.0387], ["Ge", 0.874, 0.1229, 0.038], ["Ge", 0.6357, 0.8702, 0.0395], ["Ge", 0.8723, 0.5904, 0.0343], ["Ge", 0.013, 0.2506, 0.0029], ["Ge", 0.2242, 0.048, 0.0003], ["Ge", 0.0415, 0.7866, 0.9941], ["Ge", 0.1826, 0.528, 0.0085], ["Ge", 0.4843, 0.2698, 0.9988], ["Ge", 0.7993, 0.9553, 0.998], ["Ge", 0.515, 0.7254, 0.0061], ["Ge", 0.668, 0.5011, 0.9793], ["O", 0.0737, 0.6958, 0.4343], ["O", 0.3358, 0.4629, 0.9055], ["O", 0.2482, 0.0385, 0.8591], ["Ge", 0.8639, 0.3207, 0.8646], ["O", 0.6462, 0.819, 0.7015], ["O", 0.7457, 0.3792, 0.838], ["O", 0.1528, 0.5842, 0.8049], ["O", 0.0915, 0.693, 0.6829], ["Ge", 0.5312, 0.5493, 0.6126], ["O", 0.0748, 0.954, 0.7137], ["O", 0.4333, 0.8534, 0.4436], ["O", 0.9707, 0.5825, 0.9398], ["O", 0.2998, 0.4598, 0.5128], ["O", 0.856, 0.7118, 0.7065], ["Si", 0.3883, 0.8342, 0.7518], ["O", 0.4572, 0.4739, 0.4554], ["Ge", 0.8547, 0.9735, 0.8239], ["Ge", 0.8228, 0.4564, 0.7394], ["O", 0.1733, 0.0699, 0.7828], ["Ge", 0.3908, 0.9004, 0.9471], ["O", 0.1849, 0.8205, 0.8235], ["O", 0.4242, 0.8687, 0.8982], ["Ge", 0.3835, 0.0542, 0.6414], ["Ge", 0.87, 0.0701, 0.6489], ["Ge", 0.9791, 0.9941, 0.7508], ["O", 0.146, 0.6541, 0.8775], ["O", 0.054, 0.6347, 0.0126], ["O", 0.755, 0.9057, 0.5167], ["Ge", 0.851, 0.8912, 0.4746], ["O", 0.293, 0.3025, 0.4562], ["O", 0.4076, 0.9375, 0.5232], ["O", 0.3573, 0.8177, 0.6005], ["O", 0.7846, 0.0977, 0.8033], ["O", 0.9755, 0.1491, 0.7532], ["Ge", 0.7932, 0.7583, 0.8677], ["Ge", 0.2958, 0.1751, 0.8777], ["O", 0.8895, 0.8253, 0.9916], ["Ge", 0.2644, 0.3694, 0.9383], ["O", 0.2449, 0.9983, 0.6551], ["O", 0.5401, 0.0523, 0.4602], ["Ge", 0.217, 0.4781, 0.7746], ["O", 0.1734, 0.476, 0.9597], ["Ge", 0.4862, 0.4879, 0.9076], ["O", 0.3991, 0.3938, 0.7088], ["O", 0.414, 0.1529, 0.9082], ["O", 0.3103, 0.6626, 0.4428], ["O", 0.6962, 0.426, 0.5117], ["O", 0.5949, 0.6473, 0.4282], ["O", 0.1016, 0.7795, 0.9469], ["O", 0.6654, 0.5921, 0.6339], ["O", 0.6395, 0.0661, 0.8944], ["Ge", 0.2606, 0.5979, 0.53], ["O", 0.6855, 0.1693, 0.5077], ["O", 0.9627, 0.3491, 0.9658], ["O", 0.2612, 0.5922, 0.5815], ["Si", 0.9143, 0.4512, 0.937], ["O", 0.5277, 0.3913, 0.8697], ["O", 0.965, 0.5037, 0.7262], ["O", 0.5107, 0.988, 0.9619], ["O", 0.9127, 0.5528, 0.6471], ["O", 0.3725, 0.2009, 0.6575], ["O", 0.5718, 0.2755, 0.7126], ["O", 0.4505, 0.7121, 0.7655], ["O", 0.5239, 0.6298, 0.8961], ["O", 0.3461, 0.3135, 0.9772], ["Ge", 0.4688, 0.3139, 0.6699], ["O", 0.0199, 0.0973, 0.6476], ["O", 0.3657, 0.4415, 0.7886], ["O", 0.2162, 0.8591, 0.4716], ["Ge", 0.3575, 0.6682, 0.6123], ["Ge", 0.2086, 0.1996, 0.7562], ["O", 0.5499, 0.7858, 0.8359], ["O", 0.7347, 0.4587, 0.698], ["O", 0.3652, 0.7079, 0.5192], ["Ge", 0.4767, 0.6714, 0.8132], ["O", 0.586, 0.2142, 0.9632], ["Ge", 0.7146, 0.5203, 0.8212], ["Ge", 0.5432, 0.7783, 0.8868], ["O", 0.9514, 0.2638, 0.8271], ["O", 0.3649, 0.9248, 0.7871], ["O", 0.3373, 0.2593, 0.8375], ["Si", 0.3784, 0.3857, 0.482], ["Ge", 0.4482, 0.3626, 0.8276], ["Ge", 0.7713, 0.4923, 0.6492], ["O", 0.6109, 0.0468, 0.7264], ["O", 0.9473, 0.5349, 0.4667], ["O", 0.8114, 0.1541, 0.6885], ["O", 0.1517, 0.3375, 0.7721], ["O", 0.8196, 0.2256, 0.9013], ["O", 0.7676, 0.6108, 0.8576], ["Ge", 0.1302, 0.0609, 0.6809], ["Ge", 0.9633, 0.6154, 0.6901], ["Si", 0.2052, 0.6821, 0.8359], ["O", 0.4244, 0.0436, 0.5931], ["Ge", 0.7023, 0.2391, 0.6094], ["O", 0.6068, 0.2652, 0.5725], ["O", 0.6324, 0.6533, 0.9808], ["Ge", 0.4487, 0.9054, 0.5707], ["Si", 0.6701, 0.111, 0.4648], ["Ge", 0.0382, 0.6896, 0.9114], ["Ge", 0.6607, 0.1563, 0.6962], ["Ge", 0.3588, 0.8344, 0.4892], ["O", 0.6608, 0.2252, 0.4367], ["Ge", 0.5414, 0.1067, 0.9307], ["O", 0.8024, 0.3134, 0.7572], ["O", 0.3628, 0.195, 0.7561], ["O", 0.1182, 0.6287, 0.5169], ["O", 0.9336, 0.7709, 0.8862], ["O", 0.5391, 0.4502, 0.9528], ["Ge", 0.8765, 0.2123, 0.7859], ["O", 0.9372, 0.7802, 0.5024], ["Ge", 0.6568, 0.5624, 0.5315], ["O", 0.803, 0.7772, 0.4434], ["Ge", 0.2386, 0.9649, 0.8143], ["O", 0.7812, 0.8395, 0.8245], ["Ge", 0.5317, 0.9199, 0.7103], ["O", 0.9427, 0.4215, 0.8915], ["O", 0.803, 0.1222, 0.6066], ["O", 0.2622, 0.9787, 0.9549], ["O", 0.6877, 0.811, 0.9013], ["O", 0.1238, 0.1371, 0.4311], ["Ge", 0.2321, 0.6703, 0.7011], ["O", 0.5618, 0.5432, 0.8134], ["O", 0.8551, 0.3698, 0.4235], ["O", 0.8119, 0.0272, 0.9522], ["O", 0.1684, 0.1854, 0.7076], ["O", 0.5081, 0.4085, 0.6338], ["O", 0.2721, 0.7967, 0.7277], ["O", 0.7578, 0.6557, 0.5571], ["O", 0.3265, 0.6538, 0.6624], ["O", 0.4706, 0.3031, 0.5058], ["O", 0.4054, 0.7674, 0.9708], ["O", 0.7735, 0.4686, 0.9436], ["O", 0.4904, 0.9681, 0.664], ["Ge", 0.6878, 0.786, 0.5377], ["O", 0.3453, 0.6506, 0.8383], ["O", 0.5467, 0.5127, 0.5636], ["O", 0.2259, 0.544, 0.7294], ["Ge", 0.0156, 0.6677, 0.4813], ["O", 0.7777, 0.5512, 0.7765], ["O", 0.5451, 0.313, 0.7909], ["Ge", 0.7902, 0.0757, 0.9055], ["O", 0.1189, 0.1508, 0.9822], ["O", 0.2017, 0.2593, 0.9078], ["Ge", 0.614, 0.2969, 0.5225], ["O", 0.7828, 0.3636, 0.6222], ["O", 0.8402, 0.9376, 0.7387], ["O", 0.6067, 0.689, 0.5058], ["O", 0.5899, 0.844, 0.5733], ["Ge", 0.7957, 0.8497, 0.6996], ["O", 0.9882, 0.947, 0.7994], ["O", 0.7699, 0.019, 0.4524], ["O", 0.8353, 0.9217, 0.6562], ["O", 0.6062, 0.1951, 0.6486], ["O", 0.9846, 0.957, 0.457], ["Ge", 0.4551, 0.3166, 0.7493], ["O", 0.882, 0.0044, 0.8728]]}, "definitions": "The barrier for holes is the channel's valence edge less the insulator's, and that for electrons is the insulator's conduction edge less the channel's. By our own rule, the glass's valence edge passes over one filled level for every 20 anions, which in oxides usually puts it 0.2 to 0.7 eV under the highest, and with nitrogen can put it further. Its conduction edge passes over up to as many empty levels that are spread over fewer than ten atoms.", "run_times": ["r²SCAN and HSE06 on the channel's crystal in our DFT code (8 atoms): 44 s on 16 vCPUs (Intel Xeon).", "melt, quench and vibrations of the glass with PET-MAD, 6 runs (114 atoms): 1,705 to 5,040 s each on 4 vCPUs (AMD EPYC, Intel Xeon).", "r²SCAN relaxation of the glass in our DFT code, 6 runs (114 atoms): 172 to 354 s each on 16 vCPUs (AMD EPYC, Intel Xeon).", "levels of the glass in our DFT code, once with HSE06 and twice with dielectric-dependent PBE0, 6 runs (114 atoms): 438 to 730 s each on 16 vCPUs (AMD EPYC, Intel Xeon).", "melt and quench of the insulator on the channel with PET-MAD, 10 runs (245 atoms): 631 to 1,643 s each on 16 vCPUs (AMD EPYC, Intel Xeon).", "r²SCAN relaxation of the stack in our DFT code, 10 runs (245 atoms): 333 to 1,395 s each on 16 vCPUs (AMD EPYC, Intel Xeon)."]}